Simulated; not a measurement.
{"formula": "GdNi2GeSi", "space_group": "I4mm", "property": "relaxed structure and formation energy", "method": {"name": "r²SCAN", "program": "dft", "known_error": "On alloys and other crystals with few anions or none in our tests, it missed measured formation enthalpies by 0.05 eV per atom and volumes by 1.5% on average. Its competing phases and elements may have used any of our builds. Put on one zero, their energies agreed within 0.13 meV per atom in nine of ten, but about one magnetic run in fifty ended in another state."}, "notes": ["A learned potential took the relaxation's first steps, and DFT finished it. No distortion of lower symmetry was looked for, except any that an order of spins or orbitals brings, so the crystal may be unstable against one.", "The hull is built from a list of measured and predicted phases of these elements, in the same method. Most of those were relaxed by a learned potential and then loosely by DFT, which in a few left the potential's cell as it was.", "In our tests the cohesive energies of 22 transition metals missed by 0.4 eV per atom on average, and a compound carries its elements' errors in proportion.", "The states at the Fermi level are averaged over about 0.1 eV.", "Our list of phases has no other structure of this formula, so none was compared.", "r²SCAN can choose the wrong magnetic order in a metal."], "structure": {"cell": {"a": 4.012, "c": 9.652}, "sites": [["Gd", "2a", 0, 0, 0], ["Ni", "4b", 0, 0.5, 0.2442], ["Ge", "2a", 0, 0, 0.3724], ["Si", "2a", 0, 0, 0.6322]], "relaxed_in": "r²SCAN", "before_relaxation": {"source": "a calculated one from the Open Quantum Materials Database", "space_group": "I4mm", "cell": {"a": 4.035, "c": 9.676}, "sites": [["Gd", "2a", 0, 0, 0], ["Ni", "4b", 0, 0.5, 0.2443], ["Ge", "2a", 0, 0, 0.3742], ["Si", "2a", 0, 0, 0.6311]]}}, "values": {"formation_energy_eV_per_atom": -0.768, "energy_above_hull_meV_per_atom": 0, "cohesive_energy_eV_per_atom": 5.14, "band_gap_eV": 0.0, "states_at_fermi_level_per_eV_per_atom": 0.66, "unenhanced_sommerfeld_coefficient_mJ_per_K2_per_mol_of_atoms": 1.55, "density_g_per_cm3": 8.02, "volume_Å3_per_atom": 15.54, "magnetic_order": "antiferromagnetic", "kind_of_order_is_decided_in_this_method": true, "net_moment_μB_per_formula_unit": 0.0, "dimensions_of_bonding": 3, "is_polar": true, "nearest_neighbours_Å": {"Ni–Si": 2.28, "Ni–Ge": 2.36, "Gd–Ge": 3.09}, "neighbours": {"Gd": "4 Ge at 3.09 Å, 8 Ni (4 at 3.10 and 4 at 3.18 Å) and 4 Si at 3.11 Å [1 more Si at 3.55 Å]", "Ni": "2 Si at 2.28 Å, 2 Ge at 2.36 Å, 4 Ni at 2.84 Å and 4 Gd (2 at 3.10 and 2 at 3.18 Å)", "Ge": "4 Ni at 2.36 Å, 1 Si at 2.51 Å and 4 Gd at 3.09 Å [1 more Gd at 3.59 Å]", "Si": "4 Ni at 2.28 Å, 1 Ge at 2.51 Å and 4 Gd at 3.11 Å [1 more Gd at 3.55 Å]"}, "lowest_mixture_of_other_formulas": [{"formula": "GdNi2Ge2", "space_group": "I4/mmm", "share_of_atoms": 0.5, "formation_energy_eV_per_atom": -0.695, "structure_is_from": "the Materials Project"}, {"formula": "GdNi2Si2", "space_group": "I4/mmm", "share_of_atoms": 0.5, "formation_energy_eV_per_atom": -0.838, "structure_is_from": "the Materials Project"}], "energy_above_that_mixture_meV_per_atom": -1}, "notes_on_the_results": {"notes": ["The formation energy is relative to ferromagnetic hcp Gd, ferromagnetic fcc Ni, diamond Ge and diamond Si.", "The relaxed crystal is itself among the listed phases, one from OQMD."]}, "run_times": {"relaxation_and_ground_state": ["The learned potential PET-OMat, first guess at the structure, which DFT may not use (5 atoms): 6 s on 4 vCPUs (AMD EPYC).", "r²SCAN single point, 10 runs (spin-polarised): from 6 s (5 atoms, 432 k-points, light settings) to 30 s (10 atoms, 576 k-points) on 4 vCPUs, summing to 2.1 min.", "r²SCAN single point (10 atoms, 256 k-points, spin-polarised, light settings): 8 s on 16 vCPUs (AMD EPYC).", "r²SCAN relaxation (5 atoms, 512 k-points, spin-polarised, 4 steps): 19 s on 4 vCPUs (AMD EPYC).", "r²SCAN relaxation, 3 runs (spin-polarised): from 7 s (5 atoms, 1,125 k-points, 4 steps) to 12 s (10 atoms, 576 k-points, 5 steps) on 16 vCPUs (AMD EPYC), summing to 28 s.", "r²SCAN single point with band energies (10 atoms, 576 k-points, bands at 148 k-points, spin-polarised): 17 s on 16 vCPUs (AMD EPYC).", "Together these used 24 vCPU-minutes."]}}